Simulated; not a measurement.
{"material": "amorphous Zr₇₆Si₁₅Sr₉ oxide", "nominal_atomic_percent": {"O": 65.64, "Si": 5.15, "Sr": 3.09, "Zr": 26.12}, "how_its_cells_were_made": "The learned potential PET-MAD-S 1.6 cooled 6 melts of about 100 atoms (starting temperature 3600 to 4200 K) at 79 to 92 K/ps, with its pressure corrected to DFT's, to 45% of their starting temperature, and then to 300 K in a few ps. VASP, in r²SCAN+rVV10 without spin, then relaxed each glass's atoms and volume at 0 K. Springs kept the hot anions from pairing. So fast a quench leaves more disorder than a real glass has, and the composition may really crystallise or unmix.", "cell": "Number 5 of 6. One cell's values scatter about the glass's.", "atoms_in_the_cell": {"O": 67, "Si": 6, "Sr": 3, "Zr": 26}, "structure": {"method": "A learned potential's quench, last relaxed in r²SCAN+rVV10 by our DFT code.", "cubic_cell_side_angstrom": 11.126, "positions_angstrom": {"O": [[9.09, 2.71, 0.98], [1.05, 1.7, 1.03], [1.08, 7.63, 3.99], [7.39, 0.73, 7.37], [6.42, 1.76, 3.06], [4.49, 10.28, 7.87], [6.25, 8.83, 3.97], [6.21, 9.66, 9.62], [3.55, 4.3, 8.89], [6.43, 3.42, 8.81], [6.3, 6.31, 4.63], [7.77, 5.21, 10.7], [0.81, 6.74, 1.33], [3.8, 7.4, 3.78], [6.15, 6.84, 9.27], [9.6, 10.06, 0.7], [3.31, 2.65, 6.24], [4.31, 0.69, 1.96], [4.13, 10.2, 4.01], [8.97, 9.99, 9.25], [6.0, 6.56, 1.79], [0.64, 7.95, 9.63], [6.01, 9.64, 1.34], [7.84, 4.18, 3.27], [3.86, 9.47, 10.44], [11.08, 4.69, 10.77], [6.05, 2.55, 6.0], [3.64, 7.01, 0.77], [6.49, 3.73, 1.16], [8.16, 7.75, 5.68], [10.19, 6.17, 4.57], [0.68, 4.21, 2.14], [9.08, 2.72, 9.52], [5.23, 2.02, 10.93], [8.37, 4.53, 6.06], [5.13, 4.92, 6.32], [7.4, 0.76, 10.32], [2.98, 7.59, 8.99], [10.98, 4.78, 6.68], [4.98, 4.14, 3.5], [10.11, 3.03, 3.79], [2.49, 4.85, 4.88], [4.13, 1.68, 8.56], [2.58, 9.48, 5.95], [9.68, 5.8, 1.66], [0.96, 2.63, 5.22], [1.16, 9.88, 0.26], [0.81, 10.15, 8.18], [2.9, 9.21, 1.91], [8.28, 1.82, 5.04], [6.19, 0.04, 5.21], [8.68, 6.48, 8.53], [2.99, 0.76, 10.55], [11.12, 7.38, 6.89], [10.19, 9.33, 3.15], [8.03, 7.81, 10.83], [3.42, 3.67, 0.88], [2.5, 6.79, 6.55], [10.22, 0.82, 2.67], [5.02, 7.97, 6.69], [1.29, 2.88, 9.48], [8.01, 10.99, 2.49], [2.74, 2.67, 3.45], [8.23, 7.27, 3.05], [10.15, 1.68, 7.15], [1.58, 0.07, 3.2], [10.74, 0.74, 9.81]], "Si": [[7.67, 6.58, 9.8], [2.51, 3.18, 4.98], [0.02, 5.3, 1.12], [7.02, 1.26, 5.91], [7.27, 7.61, 4.33], [9.57, 10.52, 2.27]], "Sr": [[2.87, 5.38, 2.41], [1.24, 5.28, 8.8], [1.51, 1.25, 7.58]], "Zr": [[1.56, 8.41, 7.66], [9.19, 6.31, 6.63], [5.9, 10.91, 3.04], [7.2, 2.94, 10.53], [9.95, 3.12, 5.82], [3.21, 2.83, 10.23], [2.33, 8.2, 11.0], [4.91, 8.31, 8.85], [4.25, 6.46, 5.52], [6.52, 4.21, 4.79], [7.63, 9.81, 11.0], [2.23, 9.41, 3.87], [8.91, 0.87, 8.67], [7.6, 5.45, 1.66], [10.76, 2.55, 10.73], [10.33, 7.34, 2.97], [4.85, 0.21, 9.78], [10.85, 9.8, 9.94], [4.71, 9.82, 5.94], [8.49, 2.15, 2.82], [0.91, 6.12, 5.43], [0.69, 2.21, 2.99], [4.87, 2.74, 1.96], [4.85, 3.37, 7.64], [4.83, 8.06, 2.05], [2.42, 0.07, 1.24]]}}, "density": {"method": "The volume that VASP's r²SCAN+rVV10 gave after the learned potential's quench.", "known_error": "It was 4% from the measured density (root mean square) in 45 oxide glasses and dense films.", "g_per_cm3": 4.67}, "thermal_conductivity": {"method": "Calculated by the harmonic theory of Allen and Feldman, in r²SCAN+rVV10 without spin, by our plane-wave PAW DFT code. That relaxed the cell's atoms again at its volume, to 0.003 eV/Å, and found its force constants by perturbation theory, at 500 eV and Γ. They were interpolated to 4×4×4 wavevectors, with the long-ranged forces of the Born charges. A mode's diffusivity sums its couplings to the others by the heat flux, and we gave that sum's delta function a Gaussian's standard deviation of 1.1 meV, which is four spacings of the lower half of the modes. The modes have Bose–Einstein statistics, and the structure is frozen at every temperature. Anharmonicity, the long free paths of sound waves, any electrons' heat and a film's interfaces are left out.", "known_error": "It usually reads low, and it failed its check on films. For about 55 bulk oxide glasses at room temperature, it gave a median 0.8 of the measured value, and 0.65 to 1.1 for eight in ten. About a quarter of those were measured as diffusivities, which we multiplied by our own heat capacities. For 19 oxide and nitride films the median was 0.8 too, but that range was 0.5 to 1.6, and it predicted the changes between one laboratory's films no better than assuming none. In–Zn and In–Ga–Zn oxides read 0.45 to 0.75, and no oxide of Hf or Zr could be checked. Other temperatures are nearly unchecked, and the cold values can be much lower still, as Si₃N₄'s was at 100 K.", "at_300_k_w_per_m_k": 0.836, "along_x_y_and_z_at_300_k_w_per_m_k": [0.879, 0.806, 0.825], "by_temperature_w_per_m_k": {"100 K": 0.423, "150 K": 0.587, "200 K": 0.701, "250 K": 0.78, "300 K": 0.836, "400 K": 0.906, "500 K": 0.945, "600 K": 0.969}}, "dielectric_response": {"method": "Perturbation theory in r²SCAN+rVV10 by our DFT code, on a shifted 2×2×2 mesh, with the ions' part from the harmonic modes at Γ. One soft mode can dominate that part in a cell.", "known_error": "These weren't themselves checked against measurements. In 356 oxide cells both constants were a median 2% above those of a method in VASP, whose static constant erred by about 25% against measured oxides. That one was 1.6 to 1.8 times too high for five of nine films with much La or Zr, and only 0.4 to 0.6 of the four highest measured constants, those of Nb₂O₅, SrTa₂O₆, LaLuO₃ and a bismuth borate.", "electronic_dielectric_constant": 3.94, "static_dielectric_constant": 16.6, "mean_born_charges_e": {"O": -2.37, "Si": 3.59, "Sr": 2.59, "Zr": 4.98}}, "run_times": ["r²SCAN+rVV10 relaxation, perturbation theory with a field and Allen–Feldman sums in our DFT code (102 atoms): 555 s on 16 vCPUs (AMD EPYC)."]}